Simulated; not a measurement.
{"formula": "FePdAu", "space_group": "I4mm", "property": "orbital make-up of the electronic states", "method": {"name": "r²SCAN, with Löwdin's projections of the states", "program": "our DFT code", "known_error": "In our tests on 61 crystals, our DFT code and VASP agreed within 0.05 eV on a centre and 1 point on a share nine times in ten, but another choice of orbitals often changes a share by 10 to 60% of itself, and typically moves a centre by 0.1 eV, or by 0.3 for an early metal's d and 0.7 for a metal's p."}, "notes": ["Our DFT code projects the states on free atoms' orbitals, made orthogonal by Löwdin's method, and our own script averages over energy, so counts and shares are approximate.", "A shell's centre is the mean energy of the middle 80% of its filled states, over all its element's atoms, and its marks are the means around their 10% and 90% points. Its count includes its share of the bonds, so a formally empty shell has one too.", "Energies are from the Fermi level, and states are counted down to −12 eV. A shell may have gaps between its marks, so its centre is a mean and needn't be a level. Weight in a distant band can pull a mark far out, and the centre too.", "Densities of states are of both spins, and are converged to about 5%, except beside narrow peaks and in dips. Those at the Fermi level are averaged over about 0.1 eV, so beside a steep edge they take in its tail.", "The rest of the states lies in shells that aren't named, such as most elements' outer s, or in no orbital, as between the atoms. Most metals' empty p shells aren't projected on, so their neighbours' counts and shares take in part of that weight.", "These states are calculated without spin–orbit coupling, which would split Au 5d.", "The remaining notes are on the crystal's structure and ground state.", "r²SCAN puts the magnetic metals Cr, Fe and Co too low in energy beside many of their compounds, so one that has been made can seem unstable, most of all where that element is among its competing phases.", "r²SCAN can give a metal moments that are too large, or that the real one lacks, and can choose the wrong order."], "caution": "The crystal's structure or ground state is in some doubt; see the notes after the results.", "structure": {"cell": {"a": 2.796, "c": 11.52}, "sites": [["Fe", "2a", 0, 0, 0], ["Pd", "2a", 0, 0, 0.349], ["Au", "2a", 0, 0, 0.665]], "relaxed_in": "r²SCAN", "starting_structure": "a calculated one from the Alexandria database"}, "values": {"filled_shells": {"Fe 3d": {"electrons_per_atom": 6.5, "centre_eV": -3.38, "lower_mark_eV": -5.4, "upper_mark_eV": -0.7}, "Pd 4d": {"electrons_per_atom": 9.4, "centre_eV": -3.02, "lower_mark_eV": -5.2, "upper_mark_eV": -1.4}, "Au 5d": {"electrons_per_atom": 9.7, "centre_eV": -4.89, "lower_mark_eV": -6.6, "upper_mark_eV": -2.6}}, "states_at_the_fermi_level_per_eV_per_atom": 0.73, "mean_states_per_eV_per_atom_in_ranges_from_the_fermi_level": {"−1.5 to 0 eV": 0.64, "−0.3 to 0 eV": 0.65, "0 to 0.3 eV": 0.7, "0 to 1.5 eV": 0.77}, "shares_at_the_fermi_level_percent": {"Fe 3d": 54, "Pd 4d": 14, "Au 5d": 7, "the rest": 25}, "states_at_the_fermi_level_per_eV_per_atom_of_its_element": {"Fe 3d": 1.19, "Pd 4d": 0.32, "Au 5d": 0.14}}, "ground_state": {"method": "r²SCAN", "program": "our DFT code", "energy_above_hull_meV_per_atom": 44, "magnetic_order": "ferromagnetic", "kind_of_order_is_decided_in_this_method": false}, "notes_on_the_results": {"notes": ["Within 1.5 eV of the Fermi level the density of states, per eV and atom and averaged over about 0.1 eV, is highest (1.17) at the lower end of that range. Within 1.5 eV of the Fermi level it is lowest (0.49) at +0.60 eV.", "The remaining notes are on the crystal's structure and ground state.", "The magnetic order is undecided, since the lowest states are too close to rank with confidence."]}, "run_times": {"this_property": ["Our DFT code, r²SCAN single point with density of states (3 atoms, 13×13×13 k-mesh, 24×24×24 k-mesh for the density of states, spin-polarised): 37 s on 16 vCPUs (AMD EPYC)."]}}